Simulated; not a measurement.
{"formula": "Ce3Al", "space_group": "P6_3/mmc", "property": "relaxed structure and ground state", "method": {"name": "optB88-vdW", "program": "VASP 6.6.1", "in_general": "The crystal is relaxed with density functional theory in VASP, a plane-wave PAW code, using optB88-vdW, a nonlocal van der Waals functional, with spin. DFT starts from a learned potential's guess (PET-MAD or PET-OMat) where that lies near the starting structure, and from the starting structure too where the guess goes far. A few collinear magnetic orders are tried wherever a moment survives, and the relaxation keeps the starting symmetry unless such an order lowers it. All this is at 0 K, for perfectly ordered crystals, without zero-point energy, spin–orbit coupling or a Hubbard U. VASP gives the energies, forces and stresses, and our own optimiser moves the atoms and the cell, with the stress corrected for the finite cutoff.", "caveats": ["A partly filled f shell can have several states, which VASP didn't search, so this one may not be the lowest. We haven't tested this functional against measurements on such crystals."]}, "notes": ["Ce's 4f electrons are in the valence. Functionals often place such levels poorly, and we haven't tested optB88-vdW on them.", "A partly filled f shell can have several states, which VASP didn't search, so this one may not be the lowest. We haven't tested this functional against measurements on such crystals."], "caution": "Some of these results are doubtful; see the notes after them.", "values": {"volume_Å3_per_atom": 25.87, "density_g_per_cm3": 7.18, "formation_energy_eV_per_atom": -0.155, "band_gap_eV": 0.0, "magnetic_order": "ferromagnetic", "net_spin_moment_μB_per_formula_unit": 2.25, "largest_atomic_spin_moment_μB": 0.64}, "structure": {"cell": {"a": 6.744, "c": 5.256}, "sites": [["Ce", "6h", 0.8195, 0.639, 0.25], ["Al", "2c", "1/3", "2/3", 0.25]], "relaxed_in": "optB88-vdW", "starting_structure": "a measured one from the Crystallography Open Database", "before_relaxation": {"space_group": "P6_3/mmc", "cell": {"a": 7.043, "c": 5.451}, "sites": [["Ce", "6h", 0.8238, 0.6476, 0.25], ["Al", "2c", "1/3", "2/3", 0.25]]}}, "measured": ["Measured at an unlisted temperature: a = 7.043 Å and c = 5.451 Å (Havinga, Journal of the Less-Common Metals 41, 241, 1975; COD 1540060). The relaxed volume is 11.6% smaller. In the measured cell, the relaxed fractional coordinates put every atom within 0.06 Å of its measured place."], "notes_on_the_results": {"notes": ["Relaxed Ce₃Al: space group P6_3/mmc, 8 atoms in the primitive cell, 25.87 Å³ per atom, 7.18 g/cm³", "Neighbours: Ce has 8 Ce (2 at 3.09, 4 at 3.37 and 2 at 3.65 Å) and 4 Al (2 at 3.18 and 2 at 3.38 Å) [anticuboctahedron]. Al has 12 Ce (6 at 3.18 and 6 at 3.38 Å) [anticuboctahedron].", "Formation energy: −0.155 eV per atom, from fcc Ce (space group Fm-3m) and fcc Al (space group Fm-3m).", "Magnetism: undecided, since the lowest states are too close to rank with confidence. One has opposed spins and no net moment, and the results here are for another, which is ferromagnetic, with a net moment of 2.25 μB per formula unit (μ₀M = 0.254 T). The moments within atomic spheres, whose radii are about 0.4 of each atom's shortest bond and so grow with it, are Ce 0.64 μB. DFT often gives a metal weak moments that the real one lacks, so these may not be real.", "This is the lowest state found from 14 collinear starts. On the structure relaxed from parallel spins, rougher runs with fewer k-points give the states these energies in meV per Ce, by the share of Ce–Ce pairs that are opposed: parallel, 0; none at 3.09 Å and half at 3.37 Å, +2.7; none at 3.09 Å and 1/3 at 3.37 Å (0.5 μB on Ce), +6.6; 2/3 at 3.09 Å and none at 3.37 Å (0.5 μB on Ce), +6.9; all at 3.09 Å and none at 3.37 Å (0.3 μB on only 2/3 of the Ce), +8.0. With the full k-points, and relaxed only where that promised a gain, the best other state lies 3.4 meV per Ce higher. The list leaves out further states, from +7.7 up.", "Band gap (optB88-vdW): none, so it is a metal. The density of states at the Fermi level, averaged over about 0.1 eV, is 3.46 per eV per atom. Its spin polarisation is 47%, in favour of the majority spin."]}, "run_times": {"this_calculation": ["VASP, optB88-vdW single point, 12 runs (8 atoms): from 63 s (36 k-points, spin-polarised, light settings) to 9.8 min (150 k-points, spin-polarised, light settings) on 16 vCPUs, summing to 42 min.", "VASP, optB88-vdW single point, 6 runs (16 atoms, spin-polarised): from 2.2 min (75 k-points, light settings) to 19 min (108 k-points, light settings) on 32 vCPUs, summing to 52 min.", "The learned potential PET-OMat, finite-difference Hessian to precondition DFT's relaxation (8 atoms): 9 s on 4 vCPUs (AMD EPYC).", "VASP, optB88-vdW relaxation (8 atoms, 150 k-points, spin-polarised, 5 steps): 9.5 min on 16 vCPUs (AMD EPYC).", "VASP, optB88-vdW single point with band energies (8 atoms, 288 k-points, bands at 68 k-points, spin-polarised): 3.9 min on 16 vCPUs (AMD EPYC).", "Together these used 42 vCPU-hours."]}}